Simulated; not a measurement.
{"formula": "CuInP2Se6", "space_group": "P-31c", "property": "lattice thermal conductivity", "of": {"temperature_K": 300}, "method": {"name": "harmonic phonons by finite displacements in r²SCAN+rVV10", "program": "Our DFT code for the forces and phonopy 4.13 for the interpolation, with our own scripts for the force constants and sums", "known_error": "In our tests of r²SCAN, 11 of 136 crystals with a measured structure had an imaginary mode, and in 7 crystals whose lowest mode was at 20i to 73i cm⁻¹, VASP's lay within 9 cm⁻¹ of it."}, "notes": ["The remaining notes are on the crystal's structure and ground state.", "A real form can lie above another if it is made at high pressure or temperature. DFT can also misrank two forms, as r²SCAN puts rutile above anatase, and hcp Co above bcc.", "r²SCAN+rVV10 puts Cu's and Ag's filled d levels too high, so such a compound's gap is typically 0.6 to 1.1 eV too narrow, and can close."], "caution": "Some of these results are doubtful; see the notes after them.", "structure": {"cell": {"a": 6.369, "c": 13.322}, "sites": [["Cu", "2c", "1/3", "2/3", 0.25], ["In", "2a", 0, 0, 0.25], ["P", "4f", "1/3", "2/3", 0.6657], ["Se", "12i", 0.0064, 0.3474, 0.1225]], "relaxed_in": "r²SCAN+rVV10", "starting_structure": "a calculated one from the Materials Project"}, "values": {"conductivity_W_per_m_K": null}, "ground_state": {"method": "r²SCAN+rVV10", "program": "our DFT code", "energy_above_hull_meV_per_atom": 13, "magnetic_order": "none"}, "notes_on_the_results": {"notes": ["No conductivity was calculated, since the Boltzmann equation needs every phonon to be real.", "There are imaginary modes at 4 of the 4 wavevectors that were calculated. The lowest calculated mode is 25i cm⁻¹ at Γ. It has 79% of its kinetic energy on Cu and 11% on Se, and moves the atoms mostly along c. Cu moves furthest. So the crystal would distort at 0 K, unless zero-point motion prevents it. Heat can make such a structure stable, which harmonic phonons can't show.", "The remaining notes are on the crystal's structure and ground state.", "The crystal lies 13 meV per atom above another structure of this formula, one from our own calculations in space group P31c."]}, "run_times": {"this_property": ["Our DFT code, r²SCAN+rVV10 single point, 49 runs: from 21 s (20 atoms, 192 k-points) to 2.6 min (40 atoms, 96 k-points) on 16 vCPUs (AMD EPYC), summing to 90 min.", "Our DFT code, r²SCAN DFPT permittivity and Born charges with their ground state (20 atoms, 108 k-points, 256-point k-mesh for the density and further k-points of its own for the field's response): 3.4 min on 16 vCPUs (AMD EPYC).", "phonopy, phonon spectrum and thermal properties from given force constants (20 atoms): 5 s on 4 vCPUs (AMD EPYC).", "phonopy, phonon density of states from given force constants (20 atoms): 3 s on 4 vCPUs (AMD EPYC).", "Together these used 25 vCPU-hours."]}}